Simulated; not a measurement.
{"formula": "La3In", "space_group": "I4/mmm", "property": "orbital make-up of the electronic states", "method": {"name": "r²SCAN, with Löwdin's projections of the states", "program": "our DFT code", "known_error": "In our tests on 61 crystals, our DFT code and VASP agreed within 0.05 eV on a centre and 1 point on a share nine times in ten, but another choice of orbitals often changes a share by 10 to 60% of itself, and typically moves a centre by 0.1 eV, or by 0.3 for an early metal's d and 0.7 for a metal's p."}, "notes": ["Our DFT code projects the states on free atoms' orbitals, made orthogonal by Löwdin's method, and our own script averages over energy, so counts and shares are approximate.", "A shell's centre is the mean energy of the middle 80% of its filled states, over all its element's atoms, and its marks are the means around their 10% and 90% points. Its count includes its share of the bonds, so a formally empty shell has one too.", "Energies are from the Fermi level, and states are counted down to −12 eV, or −17 for La 5d, In 5s and In 5p. A shell may have gaps between its marks, so its centre is a mean and needn't be a level. Weight in a distant band can pull a mark far out, and the centre too.", "Densities of states are of both spins, and are converged to about 5%, except beside narrow peaks and in dips. Those at the Fermi level are averaged over about 0.1 eV, so beside a steep edge they take in its tail.", "The rest of the states lies in shells that aren't named, such as most elements' outer s, or in no orbital, as between the atoms. Most metals' empty p shells aren't projected on, so their neighbours' counts and shares take in part of that weight.", "The d shell of La is wide enough to take in part of the neighbours' states, so its weight in the filled states and at the Fermi level can be too high.", "The f shell of La is empty in the free atom, so its count is mixed in from other states, and its weight in the filled states and at the Fermi level depends much on the projection.", "These states are calculated without spin–orbit coupling, which would split In 5p."], "caution": "The crystal's structure or ground state is in some doubt; see the notes after the results.", "values": {"filled_shells": {"La 5d": {"electrons_per_atom": 2.3, "centre_eV": -1.06, "lower_mark_eV": -3.3, "upper_mark_eV": -0.2}, "La 4f": {"electrons_per_atom": 0.1, "centre_eV": -0.74, "lower_mark_eV": -2.0, "upper_mark_eV": -0.1}, "In 5s": {"electrons_per_atom": 1.2, "centre_eV": -5.24, "lower_mark_eV": -5.6, "upper_mark_eV": -4.6}, "In 5p": {"electrons_per_atom": 2.1, "centre_eV": -1.32, "lower_mark_eV": -2.1, "upper_mark_eV": -0.5}}, "states_at_the_fermi_level_per_eV_per_atom": 1.29, "mean_states_per_eV_per_atom_in_ranges_from_the_fermi_level": {"−1.5 to 0 eV": 1.24, "−0.3 to 0 eV": 1.14, "0 to 0.3 eV": 1.3, "0 to 1.5 eV": 1.39}, "shares_at_the_fermi_level_percent": {"La 5d": 73, "In 5p": 10, "La 4f": 8, "the rest": 8}, "states_at_the_fermi_level_per_eV_per_atom_of_its_element": {"La 5d": 1.26, "La 4f": 0.14, "In 5s": 0.025, "In 5p": 0.54}}, "structure": {"cell": {"a": 4.992, "c": 10.44}, "sites": [["La", "2a", 0, 0, 0], ["La", "4d", 0, 0.5, 0.25], ["In", "2b", 0, 0, 0.5]], "relaxed_in": "r²SCAN", "starting_structure": "a calculated one from the Alexandria database"}, "ground_state": {"method": "r²SCAN", "program": "our DFT code", "energy_above_hull_meV_per_atom": 25, "magnetic_order": "ferromagnetic", "kind_of_order_is_decided_in_this_method": false}, "notes_on_the_results": {"notes": ["Within 1.5 eV of the Fermi level the density of states, per eV and atom and averaged over about 0.1 eV, is highest (1.89) at +1.10 eV. Within 1.5 eV of the Fermi level it is lowest (0.87) at −0.45 eV.", "The remaining notes are on the crystal's structure and ground state.", "The crystal lies 25 meV per atom above another structure of this formula, one built by analogy with a form of Pr₃In, in space group P6_3/mmc.", "Another structure of this formula, a measured one (COD 1538828) in space group Pm-3m, lies 19 meV per atom below the crystal.", "The magnetic order is undecided, since the lowest states are too close to rank with confidence. DFT often gives a metal weak moments that the real one lacks, so this one's may not be real."]}, "run_times": {"this_property": ["Our DFT code, r²SCAN single point with density of states, 2 runs (4 atoms, 15×15×15 k-mesh for the density of states, spin-polarised): 25 s (8×8×8 k-mesh) and 39 s (12×12×12 k-mesh) on 16 vCPUs (Intel Xeon)."]}}